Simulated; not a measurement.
{"material": "amorphous ZrTiO₄", "nominal_atomic_percent": {"O": 66.67, "Ti": 16.67, "Zr": 16.67}, "how_its_cells_were_made": "The learned potential PET-MAD-S 1.6 cooled 6 melts of about 102 atoms (starting temperature 3600 to 3900 K) at 79 to 85 K/ps, with its pressure corrected to DFT's, to 45% of their starting temperature, and then to 300 K in a few ps. VASP, in r²SCAN+rVV10 without spin, then relaxed each glass's atoms and volume at 0 K. Springs kept the hot anions from pairing. So fast a quench leaves more disorder than a real glass has, and the composition may really crystallise or unmix.", "cell": "Number 3 of 6. One cell's values scatter about the glass's.", "atoms_in_the_cell": {"O": 68, "Ti": 17, "Zr": 17}, "structure": {"method": "A learned potential's quench, last relaxed in r²SCAN+rVV10 by our DFT code.", "cubic_cell_side_angstrom": 10.574, "positions_angstrom": {"O": [[5.64, 4.84, 6.56], [0.38, 4.17, 4.76], [5.59, 2.17, 2.82], [1.11, 1.95, 1.9], [5.09, 7.42, 1.41], [0.61, 4.8, 9.42], [7.99, 3.96, 7.31], [10.22, 10.18, 2.87], [3.01, 2.94, 10.11], [7.41, 8.03, 2.89], [7.98, 8.01, 7.52], [1.4, 6.69, 1.43], [5.68, 2.06, 0.07], [2.91, 7.65, 7.6], [1.71, 2.2, 6.68], [3.61, 5.78, 9.43], [6.85, 7.14, 5.32], [0.27, 6.96, 7.63], [9.16, 1.43, 6.01], [9.53, 2.21, 3.76], [5.19, 5.42, 3.5], [8.69, 9.08, 5.18], [7.0, 7.87, 10.13], [4.93, 8.93, 5.27], [7.99, 5.39, 3.48], [9.12, 6.75, 0.8], [3.05, 10.43, 4.14], [5.16, 9.39, 8.0], [2.64, 10.0, 6.88], [4.38, 1.3, 5.77], [5.25, 9.47, 2.71], [3.08, 0.42, 1.56], [8.85, 2.11, 8.67], [8.56, 5.87, 8.74], [10.25, 4.56, 2.11], [5.22, 9.8, 0.22], [3.85, 3.68, 5.0], [7.47, 0.35, 10.34], [9.16, 1.64, 0.91], [3.05, 8.32, 10.09], [9.02, 9.27, 0.47], [10.15, 7.22, 3.24], [1.08, 1.18, 4.58], [5.65, 6.76, 8.07], [6.66, 5.45, 1.07], [7.8, 3.26, 2.14], [5.79, 2.22, 8.02], [10.52, 3.84, 7.16], [0.86, 10.41, 0.26], [3.43, 0.45, 9.3], [1.65, 6.26, 4.81], [7.22, 0.23, 7.58], [7.43, 0.34, 2.42], [8.8, 4.01, 10.53], [3.83, 3.69, 7.78], [2.09, 5.27, 7.28], [2.46, 4.72, 2.84], [9.34, 6.41, 5.78], [6.64, 2.83, 5.36], [9.82, 9.6, 8.37], [3.47, 7.57, 3.47], [6.81, 0.12, 4.93], [0.78, 1.86, 9.4], [5.91, 4.55, 9.47], [0.37, 7.86, 10.03], [1.76, 9.06, 2.35], [0.93, 8.85, 5.4], [4.0, 6.48, 5.69]], "Ti": [[1.5, 0.29, 2.85], [4.82, 3.23, 9.45], [4.15, 5.78, 7.44], [0.11, 2.57, 5.51], [2.58, 0.82, 5.77], [2.21, 1.18, 0.03], [7.83, 2.04, 7.18], [10.05, 2.73, 2.09], [7.2, 1.75, 1.22], [0.54, 5.49, 6.2], [3.43, 9.27, 8.49], [8.54, 7.02, 4.11], [8.39, 5.21, 1.35], [3.43, 5.26, 4.23], [9.3, 4.14, 8.84], [5.0, 3.07, 6.34], [0.94, 5.74, 2.84]], "Zr": [[7.33, 5.95, 7.05], [3.6, 8.88, 1.45], [6.46, 3.84, 3.6], [5.82, 0.4, 9.2], [9.74, 0.48, 9.84], [10.03, 8.53, 6.63], [2.83, 8.24, 5.37], [1.7, 6.63, 9.2], [5.13, 0.5, 3.91], [6.9, 9.15, 1.16], [1.78, 3.42, 8.43], [6.66, 9.19, 6.39], [8.96, 7.78, 9.45], [8.76, 0.29, 4.09], [0.04, 8.37, 1.49], [5.52, 6.43, 10.25], [5.49, 7.51, 3.69]]}}, "density": {"method": "The volume that VASP's r²SCAN+rVV10 gave after the learned potential's quench.", "known_error": "It was 4% from the measured density (root mean square) in 45 oxide glasses and dense films.", "g_per_cm3": 4.85}, "thermal_conductivity": {"method": "Calculated by the harmonic theory of Allen and Feldman, in r²SCAN+rVV10 without spin, by our plane-wave PAW DFT code. That relaxed the cell's atoms again at its volume, to 0.003 eV/Å, and found its force constants by perturbation theory, at 500 eV and Γ. They were interpolated to 4×4×4 wavevectors, with the long-ranged forces of the Born charges. A mode's diffusivity sums its couplings to the others by the heat flux, and we gave that sum's delta function a Gaussian's standard deviation of 1.2 meV, which is four spacings of the lower half of the modes. The modes have Bose–Einstein statistics, and the structure is frozen at every temperature. Anharmonicity, the long free paths of sound waves, any electrons' heat and a film's interfaces are left out.", "known_error": "It usually reads low, and it failed its check on films. For about 55 bulk oxide glasses at room temperature, it gave a median 0.8 of the measured value, and 0.65 to 1.1 for eight in ten. About a quarter of those were measured as diffusivities, which we multiplied by our own heat capacities. For 19 oxide and nitride films the median was 0.8 too, but that range was 0.5 to 1.6, and it predicted the changes between one laboratory's films no better than assuming none. In–Zn and In–Ga–Zn oxides read 0.45 to 0.75, and no oxide of Hf or Zr could be checked. Other temperatures are nearly unchecked, and the cold values can be much lower still, as Si₃N₄'s was at 100 K.", "at_300_k_w_per_m_k": 1.1, "along_x_y_and_z_at_300_k_w_per_m_k": [1.11, 1.1, 1.08], "by_temperature_w_per_m_k": {"100 K": 0.49, "150 K": 0.724, "200 K": 0.894, "250 K": 1.01, "300 K": 1.1, "400 K": 1.21, "500 K": 1.27, "600 K": 1.3}}, "dielectric_response": {"method": "Perturbation theory in r²SCAN+rVV10 by our DFT code, on a shifted 2×2×2 mesh, with the ions' part from the harmonic modes at Γ. One soft mode can dominate that part in a cell.", "known_error": "These weren't themselves checked against measurements. In 356 oxide cells both constants were a median 2% above those of a method in VASP, whose static constant erred by about 25% against measured oxides. That one was 1.6 to 1.8 times too high for five of nine films with much La or Zr, and only 0.4 to 0.6 of the four highest measured constants, those of Nb₂O₅, SrTa₂O₆, LaLuO₃ and a bismuth borate.", "electronic_dielectric_constant": 5.24, "static_dielectric_constant": 25.5, "mean_born_charges_e": {"O": -2.61, "Ti": 5.04, "Zr": 5.39}}, "run_times": ["r²SCAN+rVV10 relaxation, perturbation theory with a field and Allen–Feldman sums in our DFT code (102 atoms): 567 s on 16 vCPUs (AMD EPYC)."]}